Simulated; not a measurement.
{"material": "amorphous SiO₂/largely crystalline HfO₂ with an oxide layer of 50% Sc and 50% Zr", "family": "dipole layers between amorphous silica and largely crystalline hafnia", "design": {"dopant": "Sc", "codopant": "Zr", "share": 50}, "added_cations_1e14_per_cm2": {"Sc": 3.63, "Zr": 3.63}, "method": "Learned potentials made this structure. NEP89 quenched the two films, and PET-MAD relaxed them, and then, with every mass set to 25 u, melted the middle of the stack at 5000 K, held it at 3200 K for 4.5 ps, cooled it to 1400 K in 9 ps and then to 100 K, and relaxed it. r²SCAN in our DFT code at 500 eV (PAW, Γ point, dipole correction) then relaxed it for up to 12 steps, towards 0.12 eV/Å. Atoms tagged 0 stayed where the potentials put them, and those tagged 2 moved as one body. The undoped stacks' and crystalline oxides' values were calculated beforehand in our DFT code, with the same PAW files. A threshold shift is the vacuum step of a blank, which is the same stack with a layer of HfO₂, less this stack's.", "check_against_measurements": {"summary": "This method missed its check against measured shifts twice. At first, against the stack with no layer, only three of La, Al, Y, Mg and Sc had the right sign, where four were asked. The blank was brought in after that, and Ti, Ta, Sr and three lanthanides were tried, the last with Y standing in for them in the melt. Differences between layers were then 0.32 V off (root mean square), where 0.25 was allowed and predicting no change gives 0.44. Against the blank, ten of the 11 shifts were too negative, and two of the three measured as positive weren't reproduced. The most negative shift was about twice the largest reported for it, and for the four new elements with negative measured shifts, differences were no better than predicting none. So the check supports a large change's direction, and not its size. Most measured doses are unknown, and two values are inferred from abstracts. The other elements, and the gap, thickness and energy, are unchecked.", "properties": {"threshold shift": {"bar": "missed, with differences between layers 0.32 V off, where 0.25 was allowed and predicting no change gives 0.44, and two of three measured positive shifts not reproduced", "least_change_taken_as_resolved": "0.75 V"}}}, "limits": "There is no silicon channel, gate metal or fixed charge, and the layer was put at the interface by hand. The potentials have no explicit long-range electrostatics. PET-MAD's energies favour large dipoles more than r²SCAN's do, so it probably exaggerates differences between layers. The slab's free faces can set its gap. The melt's height is fixed by an assumed volume for each oxide, which the added thickness mostly repeats.", "zero_of_the_shifts": "The blank only adds HfO₂ to HfO₂, which should shift nothing, yet its vacuum step lies 0.26 ± 0.05 V from that of the stack with no layer, for an unknown cause. So the zero of these shifts is unsure by about that much, and those from the blank were mostly more negative than the measured ones. This layer's mean shift is negative from the blank and positive from the stack with no layer, so the calculation doesn't show which way it moves a threshold.", "cells": 127, "threshold_shift_V": {"mean": -0.01, "standard_error": 0.059}, "added_thickness_angstrom": {"mean": 2.404, "standard_error": 0.022}, "slab_gap_r2SCAN_plus_HSE06_opening_eV": {"mean": 5.053, "standard_error": 0.043}, "energy_per_cation_from_crystalline_oxide_eV": {"mean": 0.339, "standard_error": 0.027}, "single_cells_shifts_V": [1.11, -0.22, -1.69, 0.8, 0.43, 0.92, -0.15, -0.83, 0.28, 0.67, -1.41, -0.05, 0.9, -0.62, 0.63, 0.12, -0.31, -0.29, 0.26, 0.39, -0.31, 0.37, 0.92, 0.45, -0.25, -0.35, -0.61, -0.82, -0.17, 0.58, -0.13, 1.01, -0.27, 0.6, 0.78, 0.41, -0.59, 1.01, 0.05, -0.37, -0.14, 0.91, -0.48, -0.11, 0.2, -0.58, 0.95, 0.18, -0.62, -0.13, -0.2, -0.31, 0.08, 0.11, 0.67, 0.02, -0.79, 0.32, -0.26, -1.11, 0.2, -0.46, 0.45, 0.11, -0.52, -0.57, -0.1, -0.72, -0.31, 0.57, -1.77, 1.13, 1.3, 0.67, -0.13, -0.64, -0.28, -0.34, -0.88, -1.13, -0.39, 0.76, -0.33, -0.06, -0.21, -1.27, -0.07, 1.1, 0.01, 0.05, 1.48, 0.59, 0.36, 0.35, -0.4, 0.1, -0.57, 0.03, -0.32, 0.12, -0.53, 0.64, 0.05, 0.84, 1.04, -0.14, -1.23, 1.38, 0.76, -0.8, 0.5, -0.5, 0.43, -0.21, -0.78, 0.4, 0.3, -0.16, 0.33, -0.6, 0.73, 0.31, -0.53, -0.69, -0.03, -2.02, -0.62], "report": "Means over 127 cells, each ± its standard error. Learned potentials melted, quenched and relaxed them, and r²SCAN relaxed their middles further.\nLeft out: 1 because the gap was under 0.2 eV.\nThreshold shift from the blank: −0.01 ± 0.06 V. Single cells scatter by 0.67 V, with quartiles of −0.43, −0.06 and +0.44 V.\nThat is a dipole of −0.00 ± 0.02 D for each added cation, counted positive where the hafnia's side is positive.\nFrom the stack with no layer, the shift would be +0.25 ± 0.07 V. The check against measurements didn't settle which zero is better. The two zeros give opposite signs here.\nFormal ionic charges on the same atoms, with no electronic screening, would give −0.01 ± 0.28 V from the blank.\nIn 4 of the cells, HSE06 at fixed atoms moves the shift by +0.02 ± 0.04 V. That isn't included.\nMeasured with Sc alone, in other stacks: −0.05 V for a whole film of its oxide, with fixed charge taken out (Adachi et al., ECS Transactions 11(4), 157, 2007).\nNo measured shift was compared for Zr.\nSc: effective coordination number 4.8, with Sc–O bonds of 2.07 Å. Of its oxygens, 36% also bind Si and 59% Hf. Its depths have a standard deviation of 1.9 Å.\nZr: effective coordination number 5.1, with Zr–O bonds of 2.07 Å. Of its oxygens, 34% also bind Si and 58% Hf. Its depths have a standard deviation of 1.7 Å.\nAgainst the stack with no layer, Si–O–Si bridges change by −2.2 ± 0.2 a cell, and oxygens on just one Si by +4.4 ± 0.3. Against the blank, whose HfO₂ itself opens about two bridges, they change by −0.1 ± 0.2 and +0.3 ± 0.3.\nThickness added to the stack with no layer: +2.40 ± 0.02 Å. The melt was held 2.42 Å taller, by an assumed 33.4 Å³ for each added cation with its oxygen, so this thickness mostly repeats an input.\nGap of the whole slab: 5.05 ± 0.04 eV, against 5.10 in the blank. It is r²SCAN's mean of 4.02 eV, plus the 1.03 eV that HSE06 adds in 4 of the cells.\nIn r²SCAN the highest filled state lies 95% on O, with 27% in the two unmelted outer layers. In r²SCAN the lowest empty state lies 37% on O, 33% on Hf, 18% on Zr, 10% on Sc, with 39% in the two unmelted outer layers. A state's shares are as our DFT code divides it among the atoms, and another division would give other shares.\nEnergy to take in a cation from Sc₂O₃ (space group 206, relaxed in r²SCAN in VASP) and ZrO₂ (space group 14, relaxed in r²SCAN in VASP): +0.34 ± 0.03 eV. It includes what the fast quench leaves in the glass.\nr²SCAN's root mean square force on the melted atoms was 0.16 eV/Å before it relaxed them. The largest force left in a cell has a median of 0.10 eV/Å, and is at most 3.09.", "run_times": ["melt and quench of 2 cells with the learned potential PET-MAD, 64 runs (166 atoms): 2,042 to 5,586 s each on 4 vCPUs (AMD EPYC, Intel Xeon).", "r²SCAN relaxation in our DFT code, 128 runs (166 atoms): 121 to 901 s each on 16 vCPUs (AMD EPYC, Intel Xeon).", "HSE06 single point in our DFT code, 4 runs (166 atoms): 577 to 1,641 s each on 16 vCPUs (AMD EPYC, Intel Xeon)."]}